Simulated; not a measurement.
{"formula": "MgCdO2", "space_group": "R3m", "property": "large polarons", "method": {"name": "r²SCAN, by Fröhlich's model and Feynman's solution of it, from the band masses, the Born charges and the vibrations at Γ", "program": "dft", "known_error": "In our tests on six simple semiconductors and halides, the electrons' coupling lay within 20% of the value that follows from measurements in five (listed by Devreese, arXiv:cond-mat/0004497) and was half of it in CuCl (whose measured phonon we took from memory), and holes, edges of d or f bands and compounds of Pb, Bi or Po weren't tested."}, "notes": ["Masses are in electron masses, at the polar phonons' energy from each band edge, and α is the Fröhlich coupling. The model leaves out short-range forces, which can trap a carrier whatever its α.", "The remaining notes are on the crystal's structure and ground state.", "The gap of an oxide of Zn, Cd, In or tetravalent Sn in r²SCAN is often half the real one."], "caution": "Some of these results are doubtful; see the notes after them.", "values": {"electron_frohlich_coupling": 0.866, "electron_polaron_binding_meV": 59, "electron_polaron_mass_m_e": 0.31, "hole_frohlich_coupling": 2.53, "hole_polaron_binding_meV": 180, "hole_polaron_mass_m_e": 4.9, "mean_longitudinal_polar_phonon_meV": 68}, "structure": {"cell": {"a": 3.37, "c": 17.02}, "sites": [["Mg", "3a", 0, 0, 0], ["Cd", "3a", 0, 0, 0.4965], ["O", "3a", 0, 0, 0.3676], ["O", "3a", 0, 0, 0.8858]], "relaxed_in": "r²SCAN", "starting_structure": "a calculated one from the Alexandria database"}, "ground_state": {"method": "r²SCAN", "program": "dft", "energy_above_hull_meV_per_atom": 153, "magnetic_order": "none"}, "notes_on_the_results": {"notes": ["ε∞ is 3.99 and ε₀ is 7.68, and 1/ε∞ − 1/ε₀, as a mean over directions, is 0.120. The longitudinal polar modes that screen most lie between 65 and 79 meV.", "Electrons, at Γ: the conductivity mass is 0.26, and α uses ⟨√m⟩² = 0.25. Summed over the polar modes, α is 0.87, and with a mean phonon of 68 meV the length √(ħ/2mω) is 14.9 Å. The polaron is bound by 59.5 meV, and its mass is 0.31.", "Holes, at Γ: the conductivity mass is 2.5, and α uses ⟨√m⟩² = 2.2, over 2 bands. Summed over the polar modes, α is 2.53, and with a mean phonon of 69 meV the length √(ħ/2mω) is 5.0 Å. The polaron is bound by 180 meV, and its mass is 4.9. With the band's anisotropy, the coupling adds to the polaron's mass, to first order, as α = 3.24 would in a round band. The bands' mixing, which is left out, would make the polaron heavier. By direction and band, the masses run from about 0.33 to 25 or more, so one mass stands for them only roughly. So heavy a carrier, with so short a length, may really be a small polaron, which this model doesn't describe. Many carriers would lie further from the edge than the band was followed, so the conductivity mass and the polaron's mass are rough.", "Each band within 0.12 eV of an edge is calculated out to 0.4 Å⁻¹ from it, and interpolated smoothly between the calculated directions. The conductivity mass is from the carriers' mean squared speed in those bands, by Boltzmann's weights. Their kT is set to two fifths of the phonons' energy, so that a parabolic band's current would be carried at that energy.", "For the coupling and the range of masses, a band is taken as a parabola in each direction, which understates α and the polaron's mass where it flattens further out. Where it doesn't reach the phonons' energy, the parabola is fitted where it comes nearest to that, and is rough. In the coupling, a split-off band counts by its Boltzmann factor at 300 K, or is left out if it's over 0.04 eV away and flat in some direction. A polaron's mass is the conductivity mass times the factor that Feynman's whole solution gives for the ellipsoid that best fits its band.", "With so narrow a calculated gap, ε∞ and a light band's mass can be far off, and the polarons' values with them.", "The remaining notes are on the crystal's structure and ground state.", "Another structure of this formula, one from OQMD in space group R-3m, lies 95 meV per atom below the crystal."]}, "run_times": {"this_property": ["r²SCAN DFPT Γ-point phonons, permittivity and Born charges with their ground state (4 atoms, 500 k-points, further k-points of its own for the field's response): 18 s on 16 vCPUs (Intel Xeon).", "r²SCAN single point with band energies (4 atoms, 196 k-points, bands at 56 k-points): 7 s on 4 vCPUs (Intel Xeon).", "Together these used 5.3 vCPU-minutes."]}}